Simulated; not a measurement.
{"formula": "Ti5WC5", "space_group": "C2/m", "property": "Bader charges", "method": {"name": "r²SCAN, with Bader's analysis of the density", "program": "our DFT code", "known_error": "In our tests on over 100 crystals, our DFT code's and VASP's mean charges of an element differed by 0.01 e in the median, and by about 0.3 e at most, in perchlorates, where our DFT code's match a calculation with all the electrons."}, "notes": ["Sites are numbered by element in the order of the structure's list, and are given only where an element's atoms differ by 0.05 e or more.", "A Bader charge is not an oxidation state: in a salt it's usually smaller, and in an alloy it also counts how the atoms share the space.", "Our own script averages the atoms' charges, and gives any maximum of the density on a bond between two like atoms of a non-metal or metalloid to those atoms.", "Electrons between the atoms, as in an electride, count as an atom's unless the density has a maximum there.", "The values leave out spin–orbit coupling."], "structure": {"cell": {"a": 9.675, "b": 4.313, "c": 6.113, "beta": 108.5}, "sites": [["Ti", "2a", 0, 0, 0], ["Ti", "4i", 0.3202, 0, 0.1687], ["Ti", "4i", 0.3293, 0, 0.6536], ["W", "2c", 0, 0, 0.5], ["C", "2d", 0, 0.5, 0.5], ["C", "4i", 0.1661, 0, 0.8353], ["C", "4i", 0.1672, 0, 0.3326]], "relaxed_in": "r²SCAN", "starting_structure": "a calculated one from the Alexandria database"}, "values": {"mean_charges_e": {"Ti": 1.53, "W": 1.78, "C": -1.89}, "charges_of_unlike_sites_e": {"Ti1": 1.33, "Ti2": 1.61, "Ti3": 1.55, "C1": -1.85, "C2": -1.91, "C3": -1.89}, "mean_basin_volumes_Å3": {"Ti": 9.7, "W": 11.3, "C": 12.3}}, "ground_state": {"method": "r²SCAN", "program": "our DFT code", "energy_above_hull_meV_per_atom": 73, "magnetic_order": "none"}, "run_times": {"this_property": ["Our DFT code, r²SCAN single point with Bader charges (11 atoms, 800 k-points): 16 s on 16 vCPUs (AMD EPYC)."]}}